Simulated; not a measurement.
{"material": "Al0.67Sc0.33N with Ga on 25% of the cation sites, stress-free", "series": ["Wurtzites with 12 Ga on cation sites, in a cell of 48 formula units, stress-free: the host changes", "Al0.67Sc0.33N with n Ga on cation sites, in a cell of 48 formula units, stress-free: the number n changes"], "method": "Plane-wave PAW DFT in our DFT code, with static nuclei, in a neutral periodic cell of 48 formula units, Al20Sc16Ga12N48. Structures were searched with the learned potential PET-MAD, which also proposed the steps, and relaxed on r²SCAN+rVV10's forces at the k-point (¼, ¼, ¼). Values in r²SCAN, PBEsol and LDA are each relaxed again in that functional, on its own lattice, and HSE06's are single points on the r²SCAN+rVV10 structures. Energies, gaps and charges are taken on four k-points that include Γ, after a search for lower electronic states, which also tries spin in the main method, and in the others if the gap is narrow. A gap is between the last filled and the first empty level there, a defect's included. The smooth cutoff is centred at 570 eV, or 510 eV in HSE06. The cell's size and c/a are free, and it keeps its hexagonal shape. The cations are in one fixed quasi-random arrangement. VASP 6.6.1 repeated the r²SCAN+rVV10 points at (¼, ¼, ¼) and 600 eV. Coordinations are Hoppe's effective ones, with their weighted bond lengths. The dopants' and vacancies' sites aren't searched again in the reversed state, so it can differ in energy. Uniform reversal is a climbing elastic band on which the columns of atoms along c are held in step. The atoms are otherwise free. A barrier is its top over the starting state. That top wasn't tested for a second unstable direction, so a lower way may lie beside it. The polarisation is half the charge that a reversal moves along c, by Berry phases. Those phases, and the images' and the reversed state's energies, are at (¼, ¼, ¼). The steepest slope is the field along c at which the band's own path would run downhill throughout. Nothing is relaxed in a field, so it only estimates the intrinsic coercive field. Real films switch by nuclei and moving walls, at lower fields. The free path holds no atoms, and its barrier depends on the cell's size. It was searched with PET-MAD, on which its way between the saddles rests. The other methods have only the saddle that is highest in the main one.", "known_errors": ["The checks against measurements give mean differences, for r²SCAN+rVV10 unless another method is named. Our marks were set beforehand. A value's is in brackets, and changes between compositions or stresses have to be within 50% of their size, with 80% going the right way.", "The polarisation, against the remanent one of AlScN, AlBN, AlYN, AlGdN, GaScN and ZnMgO films: 7% off on 15 values (mark 10%); the changes are 37% off; 6 of 6 go the right way. This met our marks.", "The steepest slope of a uniform reversal's energy against its polarisation, in stress-free cells, against alloy films' coercive fields: 4.0 times as large on 9 values (mark 50%). This missed our marks. In clamped AlScN it's 6 times. Films switch by nuclei and moving walls.", "That slope's relative changes, against those of coercive fields: the changes are 39% off; 12 of 14 go the right way. This met our marks.", "Barriers have no measured values. Other dopants weren't checked, nor the effects of vacancies.", "VASP's r²SCAN+rVV10 differs by 1% on 6 barriers (of 228 meV per formula unit on average).", "In undoped crystals, on 24 barriers (of 409 meV per formula unit on average), the differences from the RPA are 3% for r²SCAN+rVV10, 4% for r²SCAN, 8% for PBEsol, 4% for LDA and 2% for HSE06.", "The free path is searched twice, the second time harder, and the lower sound one is kept. ", "Our DFT code warns that the Berry phases' mesh is coarse, but 2×2×4 k-points changed 7 polarisations by 0.2% at most.", "Another quasi-random arrangement of the dopants changed 12 uniform barriers by 4% on average, and 19 meV per formula unit at most."], "starting_state": {"r²SCAN+rVV10": {"a_A": 3.273, "c_A": 5.078, "c_over_a": 1.551, "mean_u": 0.3909, "least_and_most_buckling_of_a_column_A": [0.38, 0.66], "volume_per_cation_site_A3": 23.56, "by_element": {"Al": {"coordination": 4.0, "bond_A": 1.905, "bader_charge_e": 2.49}, "Ga": {"coordination": 4.0, "bond_A": 1.963, "bader_charge_e": 1.64}, "Sc": {"coordination": 4.0, "bond_A": 2.075, "bader_charge_e": 1.89}, "N": {"coordination": 3.8, "bond_A": 1.961, "bader_charge_e": -2.08}}}, "gap_eV": {"r²SCAN+rVV10": 3.7, "HSE06": 4.49}}, "uniform_reversal": {"by the layered hexagonal structure": {"motion": "Each buckled layer flattens, and buckles the other way.", "barrier_meV_per_formula_unit": {"r²SCAN+rVV10": 136.3, "r²SCAN": 147.7, "PBEsol": 106.2, "LDA": 100.2, "HSE06": 138.7, "r²SCAN+rVV10 in VASP": 136.6}, "polarisation_uC_per_cm2": {"r²SCAN+rVV10": 113.9, "r²SCAN": 114.3, "PBEsol": 113.3, "LDA": 114.3}, "steepest_slope_as_a_field_there_and_back_MV_per_cm": {"r²SCAN+rVV10": [16.0, 16.6], "r²SCAN": [17.0, 17.6], "PBEsol": [12.9, 13.5], "LDA": [12.5, 13.0]}, "reversed_state's_energy_meV_per_formula_unit": {"r²SCAN+rVV10": 0.4, "r²SCAN": 0.4, "PBEsol": 0.4, "LDA": 0.5}, "r²SCAN+rVV10": {"anions'_mean_travel_against_the_cations_A": 1.11, "effective_charge_of_an_anion_over_that_travel_e": -3.02, "images": {"charge_switched_uC_per_cm2": [0.0, 7.2, 16.8, 30.3, 49.7, 77.5, 116.8, 154.9, 180.4, 198.4, 211.2, 220.6, 227.7], "energy_meV_per_formula_unit": [0.0, 7.1, 27.0, 58.5, 96.6, 127.1, 135.8, 126.5, 96.1, 59.2, 28.2, 7.8, 0.4], "largest_force_left_eV_per_A": 0.03}}, "top": {"r²SCAN+rVV10": {"a_A": 3.437, "c_A": 4.378, "c_over_a": 1.274, "mean_u": 0.5026, "least_and_most_buckling_of_a_column_A": [-0.02, 0.0], "volume_per_cation_site_A3": 22.4, "by_element": {"Al": {"coordination": 4.4, "bond_A": 1.971, "bader_charge_e": 2.51}, "Ga": {"coordination": 4.4, "bond_A": 2.011, "bader_charge_e": 1.68}, "Sc": {"coordination": 4.8, "bond_A": 2.116, "bader_charge_e": 1.89}, "N": {"coordination": 4.4, "bond_A": 2.024, "bader_charge_e": -2.09}}}, "gap_eV": {"r²SCAN+rVV10": 2.06, "HSE06": 2.89}}}}, "lowest_free_path_found": {"search": "PET-MAD relaxed 10 paths, towards 1 reversed state. The one that was kept, by its r²SCAN+rVV10 top, began as the route by the layered hexagonal structure, taken by single columns. It has 19 high summits in PET-MAD, of which r²SCAN+rVV10 refined 1.", "barrier_meV_per_formula_unit": {"r²SCAN+rVV10": 70.1, "r²SCAN": 68.0, "PBEsol": 66.0, "LDA": 67.8, "HSE06": 66.8, "r²SCAN+rVV10 in VASP": 70.5}, "r²SCAN+rVV10": {"barrier_eV_per_cell": 3.36, "barrier_over_the_lowest_uniform_one": 0.51, "columns_at_the_top": {"under a fifth of the way": 9, "on their way": 1, "over four fifths of the way": 14}}, "top": {"r²SCAN+rVV10": {"a_A": 3.298, "c_A": 5.048, "c_over_a": 1.531, "mean_u": 0.5158, "least_and_most_buckling_of_a_column_A": [-0.65, 0.63], "volume_per_cation_site_A3": 23.77, "by_element": {"Al": {"coordination": 3.9, "bond_A": 1.9, "bader_charge_e": 2.5}, "Ga": {"coordination": 3.9, "bond_A": 1.955, "bader_charge_e": 1.64}, "Sc": {"coordination": 4.0, "bond_A": 2.079, "bader_charge_e": 1.89}, "N": {"coordination": 3.7, "bond_A": 1.957, "bader_charge_e": -2.08}}}, "gap_eV": {"r²SCAN+rVV10": 3.17, "HSE06": 3.95}}}, "changes": {"from": "AlN with Sc on 33.3% of the cation sites, stress-free", "the barrier to uniform reversal by the layered hexagonal structure, in meV per formula unit": {"r²SCAN+rVV10": 54.5, "r²SCAN": 56.5, "PBEsol": 53.5, "LDA": 54.2, "HSE06": 58.4, "methods_agree_on_the_sign": "yes"}, "the barrier on the lowest free path found, in meV per formula unit": {"r²SCAN+rVV10": 10.1, "r²SCAN": 9.9, "HSE06": 9.9, "methods_agree_on_the_sign": "yes"}, "the polarisation that reverses by the layered hexagonal structure, in μC/cm²": {"r²SCAN+rVV10": 3.4, "r²SCAN": 3.0, "PBEsol": 4.9, "LDA": 5.7, "methods_agree_on_the_sign": "yes"}}, "r²SCAN+rVV10_structure_at_the_top_by_the_layered_hexagonal_structure": {"cell_A": [[10.311, 0.0, 0.0], [0.0, 11.906, 0.0], [0.0, 0.0, 8.756]], "fractional_positions": {"Al": "0.0000 0.0104 0.9655; 0.9973 0.1618 0.2250; 0.9958 0.0061 0.4765; 0.9943 0.1685 0.7185; 0.1593 0.9246 0.2236; 0.9912 0.4991 0.4729; 0.9951 0.6691 0.7171; 0.1596 0.9224 0.7187; 0.3309 0.1644 0.2233; 0.5007 0.4116 0.2279; 0.3365 0.4980 0.9729; 0.5037 0.7456 0.9688; 0.5043 0.9165 0.2232; 0.5077 0.7513 0.4764; 0.5060 0.9143 0.7213; 0.8347 0.2471 0.9747; 0.6713 0.1628 0.2263; 0.8331 0.2470 0.4707; 0.6703 0.4978 0.4726; 0.8387 0.9218 0.7193", "Ga": "0.1616 0.2477 0.9727; 0.1577 0.2479 0.4706; 0.1596 0.4155 0.7190; 0.9988 0.6717 0.2211; 0.5058 0.2470 0.4707; 0.6713 0.9981 0.4721; 0.6728 0.1627 0.7220; 0.8339 0.4133 0.7187; 0.6647 0.4993 0.9747; 0.8393 0.9233 0.2217; 0.8318 0.7539 0.4735; 0.6744 0.6692 0.7194", "Sc": "0.1649 0.4101 0.2225; 0.9976 0.4978 0.9646; 0.1622 0.7566 0.9704; 0.1572 0.7549 0.4717; 0.3330 0.9950 0.9732; 0.5047 0.2499 0.9814; 0.3361 0.9968 0.4701; 0.3285 0.1687 0.7204; 0.5083 0.4155 0.7224; 0.3382 0.6689 0.2220; 0.3328 0.4954 0.4743; 0.3359 0.6705 0.7230; 0.6716 0.9996 0.9725; 0.8284 0.4106 0.2253; 0.8326 0.7563 0.9675; 0.6677 0.6661 0.2271", "N": "0.0005 0.0047 0.2244; 0.1622 0.2331 0.2255; 0.9921 0.1653 0.4750; 0.1506 0.4141 0.4719; 0.0007 0.0072 0.7203; 0.1497 0.2523 0.7208; 0.9950 0.1696 0.9714; 0.1761 0.4138 0.9730; 0.9959 0.5099 0.2268; 0.1597 0.7617 0.2226; 0.9879 0.6596 0.4826; 0.1523 0.9280 0.4719; 0.9965 0.5032 0.7145; 0.1549 0.7598 0.7210; 0.9977 0.6666 0.9591; 0.1523 0.9286 0.9732; 0.3356 0.9975 0.2241; 0.5004 0.2457 0.2271; 0.3324 0.1735 0.4674; 0.5113 0.4118 0.4721; 0.3341 0.9884 0.7219; 0.5110 0.2419 0.7259; 0.3259 0.1688 0.9790; 0.4992 0.4236 0.9797; 0.3422 0.4919 0.2233; 0.5037 0.7609 0.2259; 0.3427 0.6735 0.4742; 0.5124 0.9101 0.4754; 0.3266 0.4945 0.7264; 0.5128 0.7549 0.7221; 0.3424 0.6620 0.9725; 0.5037 0.9025 0.9720; 0.6662 0.9989 0.2262; 0.8364 0.2365 0.2280; 0.6717 0.1649 0.4642; 0.8325 0.4113 0.4744; 0.6691 0.9977 0.7208; 0.8340 0.2469 0.7200; 0.6802 0.1700 0.9870; 0.8233 0.4070 0.9719; 0.6553 0.4926 0.2361; 0.8409 0.7602 0.2250; 0.6663 0.6647 0.4752; 0.8391 0.9210 0.4825; 0.6789 0.5058 0.7138; 0.8367 0.7575 0.7189; 0.6600 0.6619 0.9733; 0.8486 0.9277 0.9611"}}, "run_times": ["one route's r²SCAN+rVV10 relaxations and elastic bands in our DFT code, with starts and steps from PET-MAD (96 atoms): 695 s on 8 vCPUs (AMD EPYC).", "a search for paths with PET-MAD, and its r²SCAN+rVV10 saddles in our DFT code, 2 runs (96 atoms): 2,563 to 5,156 s each on 16 vCPUs (AMD EPYC).", "r²SCAN+rVV10 single points in our DFT code, with a search for lower electronic states and Bader charges (96 atoms): 748 s on 16 vCPUs (Intel Xeon).", "the phases, bands and saddle relaxed again in r²SCAN, in our DFT code, with steps from PET-MAD (96 atoms): 644 s on 8 vCPUs (AMD EPYC).", "r²SCAN single points in our DFT code, with a search for lower electronic states (96 atoms): 216 s on 16 vCPUs (AMD EPYC).", "the phases, bands and saddle relaxed again in PBEsol, in our DFT code, with steps from PET-MAD (96 atoms): 426 s on 8 vCPUs (AMD EPYC).", "PBEsol single points in our DFT code, with a search for lower electronic states (96 atoms): 57 s on 16 vCPUs (AMD EPYC).", "the phases, bands and saddle relaxed again in LDA, in our DFT code, with steps from PET-MAD (96 atoms): 529 s on 8 vCPUs (AMD EPYC).", "LDA single points in our DFT code, with a search for lower electronic states (96 atoms): 72 s on 16 vCPUs (AMD EPYC).", "HSE06 single points in our DFT code, with a search for lower electronic states (96 atoms): 49 s on one H200.", "r²SCAN+rVV10 single points in our DFT code, with a search for lower electronic states and Berry phases (96 atoms): 282 s on 16 vCPUs (AMD EPYC).", "r²SCAN single points in our DFT code, with a search for lower electronic states and Berry phases (96 atoms): 308 s on 16 vCPUs (AMD EPYC).", "PBEsol single points in our DFT code, with a search for lower electronic states and Berry phases (96 atoms): 88 s on 16 vCPUs (AMD EPYC).", "LDA single points in our DFT code, with a search for lower electronic states and Berry phases (96 atoms): 91 s on 16 vCPUs (AMD EPYC)."]}